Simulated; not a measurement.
{"formula": "Ca2Zn3Ga", "space_group": "Fmmm", "property": "optical response and colour of a metal", "method": {"name": "r²SCAN", "program": "dft", "known_error": "In our tests on 21 metals, its reflectance near 633 nm missed the measured one by 4 percentage points in the median, but by 19 to 28 in copper, TiN and AuAl₂, and in an earlier test by 38 in VN."}, "notes": ["The spectrum is that of independent particles, without local fields or spin–orbit coupling. The free electrons' damping isn't calculated, but taken as 0.1 eV. The transitions between bands are smeared by 0.1 eV, and their lifetimes, which would smooth peaks and dips, are left out.", "A reflectance is a flat surface's at normal incidence, and the colour is that of its mirror reflection in daylight. They and ε are means over polarisations. The film is free-standing and has that mean ε, and the sunlight is AM1.5G. The sphere is far smaller than the wavelength, and a value for a range is a mean over photon energy.", "The lowest plasmon is taken as the first energy at which ε₁ rises through zero with an ε₂ under 2, or under 5 if that zero is sharp. The strongest peak of energy loss can lie far higher. Over 8 eV ε₁ often grazes zero, so the plasmon can be many eV wide, and another zero could have counted. Its energy hasn't been tested against measurement."], "values": {"unscreened_plasma_energy_of_free_electrons_eV": 4.63, "least_unscreened_plasma_energy_over_polarisations_eV": 4.48, "polarisation_of_plasmon_and_onset": "none, as they are those of the mean ε", "lowest_plasmon_eV": 12.26, "interband_onset_eV": null, "reflectance_percent": {"450 nm": 60, "550 nm": 67, "633 nm": 78, "650 nm": 79}, "permittivity_at_633_nm": {"ε1": -15, "ε2": 10}, "interband_ε2": {"0.5 eV": 64, "0.75 eV": 30, "1 eV": 32, "1.25 eV": 32, "1.5 eV": 24, "2 eV": 9.0, "3 eV": 4.6, "5 eV": 5.1}, "plasmonic_quality_−ε1/ε2_at_633_nm": 1.5, "colour_CIELAB": {"L*": 86, "a*": 3, "b*": 8, "C*": 9}, "sunlight_absorbed_by_an_opaque_piece_percent": 29, "daylight_through_a_10_nm_film_percent": 43, "width_of_hyperbolic_range_eV": 0.0, "absorption_of_a_small_sphere_in_water_um2_per_um3": {"400 to 700 nm": 38, "700 to 1350 nm": 3.3}, "mean_interband_ε2_from_800_to_2500_nm": 32}, "structure": {"cell": {"a": 7.461, "b": 8.903, "c": 15.426}, "sites": [["Ca", "8f", 0.25, 0.25, 0.25], ["Ca", "8g", 0.2466, 0, 0], ["Zn", "8i", 0, 0, 0.167], ["Zn", "16m", 0, 0.2486, 0.4167], ["Ga", "8i", 0, 0, 0.3341]], "relaxed_in": "r²SCAN", "starting_structure": "a calculated one from the Alexandria database"}, "ground_state": {"method": "r²SCAN", "program": "dft", "energy_above_hull_meV_per_atom": 31, "magnetic_order": "none"}, "notes_on_the_results": {"notes": ["The free electrons' plasma energy is 4.63 eV (4.8 along a, 4.5 along b and 4.6 along c). The mean ε₁ first rises through zero at 3.29 eV, but with an ε₂ of 4.6 that is too damped to count as a plasmon. With such a loss a zero counts only if its width is under a fifth of its energy, and this one's width is 0.79 eV. The lowest zero that is sharp, or has little loss, is the plasmon at 12.26 eV. By axis, the lowest plasmons are: none under 8 eV (a zero at 2.58 eV is too damped) along a, 3.19 eV along b and 3.18 eV along c.", "Up to 8 eV, the mean ε₂ of the transitions between bands has a local peak of 8.2 at 3.7 eV. It is already over 1 at 0.3 eV, the lowest energy that is looked at, so no onset is given. A clear window, in which it stays under 1 just above the plasmon, is looked for only where the plasmon lies under 5 eV.", "At 633 nm, depending on the polarisation, it reflects 74% along a, 79% along b and 80% along c, a contrast of 6 points.", "Between 0.5 and 5 eV, a small sphere of it in water absorbs with its most prominent peak at 2.94 eV, where its cross-section for each volume is 94 μm² per μm³ and ε is −3.4 + 2.4i for the polarisation that absorbs most. The sphere's plasmon needs ε₁ near −3.5 and a small ε₂.", "From 3.19 eV to 4.09 eV, ε₁ is negative for one polarisation and positive for another, and that is the widest of several such stretches. But to count as hyperbolic it has to be larger in size than ε₂ in both, and no such range is 0.05 eV wide. Within that stretch it comes nearest at 3.36 eV, where ε is −3.6 + 6.8i along a, 3.0 + 4.1i along b and 3.3 + 3.9i along c.", "The remaining notes are on the crystal's structure and ground state.", "The crystal lies 31 meV per atom above another structure of this formula, one from the Materials Project in space group Cm."]}, "run_times": {"this_property": ["r²SCAN single point with independent-particle optics (12 atoms, 256 k-points, 164 bands, k·p interpolation between the k-points): 3.1 min on 4 vCPUs (Intel Xeon)."]}}